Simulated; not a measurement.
{"formula": "CaYPtCu", "space_group": "Amm2", "property": "plasma frequency and Fermi velocity", "method": {"name": "r²SCAN", "program": "The DFT code and BoltzTraP2 26.3.1", "known_error": "In our tests on 28 metals, its plasma frequencies missed the measured ones by 13% in the median and were mostly too high, most of all in the magnets Fe and FeSn, at 1.7 and 2.6 times the measured."}, "notes": ["BoltzTraP2 interpolated the bands from 396 irreducible k-points. The sums over the Fermi surface are at 300 K, without spin–orbit coupling. The plasma frequency is Drude's, unscreened. All electrons are taken to have one mean free path λ, which isn't calculated. Correlations that make electrons heavier are left out."], "values": {"plasma_frequency_eV": 4.04, "rms_fermi_velocity_1e5_m_per_s": 4.45, "resistivity_times_mean_free_path_1e-16_ohm_m2": 15.1, "lowest_plasma_frequency_eV": 3.3, "highest_plasma_frequency_eV": 4.62, "resistivity_times_mean_free_path_along_best_axis_1e-16_ohm_m2": 13.2, "resistivity_times_mean_free_path_along_worst_axis_1e-16_ohm_m2": 20.9}, "structure": {"cell": {"a": 4.223, "b": 3.927, "c": 10.823}, "sites": [["Ca", "2a", 0, 0, 0], ["Y", "2b", 0.5, 0, 0.2808], ["Pt", "2a", 0, 0, 0.7192], ["Cu", "2b", 0.5, 0, 0.5758]], "relaxed_in": "r²SCAN", "starting_structure": "a calculated one from the Alexandria database"}, "ground_state": {"method": "r²SCAN", "program": "dft", "energy_above_hull_meV_per_atom": 44, "magnetic_order": "none"}, "notes_on_the_results": {"notes": ["The plasma frequency is 4.62 eV along a, 4.10 along b and 3.30 along c, with a root mean square of 4.04. On their own k-mesh, these sums have 0.71 states per eV and atom at the Fermi level.", "The resistivity times λ is 13.2 × 10⁻¹⁶ Ω m² along a, 13.4 along b and 20.9 along c, with a harmonic mean of 15.1."]}, "run_times": {"this_property": ["r²SCAN single point with band energies, 3 runs (4 atoms, 480 k-points): from 12 s (bands at 156 k-points) to 25 s (bands at 320 k-points) on 4 vCPUs (AMD EPYC), summing to 59 s.", "BoltzTraP2, band interpolation and Boltzmann transport, 2 runs (4 atoms, 3 bands): 5 s (156 irreducible k-points) and 5 s (396 irreducible k-points) on 4 vCPUs (Intel Xeon).", "Together these used 4.6 vCPU-minutes."]}}